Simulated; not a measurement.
{"material": "amorphous NbTbO₄ on GaN", "family": "amorphous insulators on GaN and silicon carbide", "design": {"channel": "GaN", "host": "Nb", "guest": "Tb", "share": 0.5, "nitrogen": 0}, "what": "one periodic stack of amorphous NbTbO₄ and GaN(0001), with two interfaces", "formula": "Ga120Nb17Tb17H18N120O77", "method": "Quenched from the melt with the learned potential PET-MAD, and partly relaxed in r²SCAN (our DFT code) with the channel's inner planes held. The barriers use this stack's line-up, HSE06 edges for the channel, and dielectric-dependent PBE0 edges for the vibrating glass. The channel is two mirrored halves, whose backs are capped with hydrogen and face each other across a gap.", "check_against_measurements": {"summary": "Barriers for holes were compared with 18 photoemission values from three groups, mostly of simple oxides on GaN. A change of insulator within one group's values was 0.63 eV off, against 1.03 eV for predicting no change, but among the metal oxides alone it was hardly better than predicting no change. Barriers for electrons failed the same check (1.6 eV off, no better than no change), and oxynitrides, the interface's own dipole and the other properties are unchecked.", "properties": {"barrier for holes": {"bar": "missed, with an error in a change of 0.63 eV, where 0.5 was allowed and predicting no change gives 1.03", "least_change_taken_as_resolved": "0.65 eV"}}, "failed": {"barrier for electrons": "an error in a change of 1.63 eV, against a bar of 0.50 and 1.60 for predicting no change"}}, "known_limit": "Against 12 measured cases on GaN and SiC, ten of this method's conduction edges were within about 0.8 eV, as often high as low. MgO's was about 3 eV too low, and that of an oxide of Al and Ti 1.5 eV too high. So a change in the barrier for electrons between insulators was no better than predicting none. Where our DFT code holds a lanthanide's 4f shell in the core, it uses pslibrary's PAW files with an added f projector. That projector was set by agreement with VASP, so a repeat in VASP isn't wholly independent.", "caveats": ["The learned potential treated Tb as Y. DFT has Tb with its 4f shell in the core, so the edges leave out any 4f levels.", "By our own rule, a cell is partly crystallised if its cations' strongest Bragg peak is over half a perfect crystal's. Glassy ones have 0.15 to 0.4 of it, and some lie between.", "The hybrid's gaps of these glasses can miss those of real films by about 2 eV either way. Silica's is 9.9 eV against a measured 8.9 (Afanas'ev and Stesmans, 2000), and MgO's barriers on GaN are 2.3 eV for holes and 0.1 for electrons, against a measured 1.2 and 2.8 (Supardan and colleagues, 2019)."], "quench_ps": 13.8, "partly_crystallised": false, "strongest_bragg_peak_of_the_cations": 0.228, "barriers_ev": {"electrons": 0.743, "holes": 1.506}, "r2scan_gap_at_one_k_point_ev": 2.405, "largest_force_left_ev_angstrom": 0.288, "structure_from_learned_potential": {"lattice_angstrom": [[9.567, 5.524, 0.0], [-9.567, 5.524, 0.0], [0.0, 0.0, 48.448]], "sites_fractional": [["Ga", 0.0013, 0.5026, 0.5797], ["Ga", 0.1671, 0.8326, 0.5785], ["Ga", 0.0034, 0.0007, 0.5787], ["Ga", 0.161, 0.3309, 0.5796], ["Ga", 0.3347, 0.6665, 0.5805], ["Ga", 0.3362, 0.1686, 0.5779], ["Ga", 0.5037, 0.5002, 0.5791], ["Ga", 0.667, 0.8389, 0.5782], ["Ga", 0.4988, 0.0029, 0.5774], ["Ga", 0.671, 0.3358, 0.5779], ["Ga", 0.8371, 0.6703, 0.5796], ["Ga", 0.8347, 0.1716, 0.578], ["N", 0.1687, 0.6662, 0.5661], ["N", 0.3294, 0.0002, 0.5651], ["N", 0.1681, 0.169, 0.5663], ["N", 0.3334, 0.4972, 0.5671], ["N", 0.4976, 0.8327, 0.5655], ["N", 0.5037, 0.3353, 0.5652], ["N", 0.6691, 0.6699, 0.5666], ["N", 0.8379, 0.0046, 0.5661], ["N", 0.6694, 0.1706, 0.5646], ["N", 0.8364, 0.5045, 0.5658], ["N", 0.0008, 0.8339, 0.5653], ["N", 0.0011, 0.3372, 0.5655], ["Ga", 0.1671, 0.6663, 0.5259], ["Ga", 0.3325, 0.9998, 0.5252], ["Ga", 0.1668, 0.1672, 0.5257], ["Ga", 0.3332, 0.4997, 0.5262], ["Ga", 0.4991, 0.8326, 0.5255], ["Ga", 0.5008, 0.3339, 0.5252], ["Ga", 0.6673, 0.6669, 0.5259], ["Ga", 0.8342, 0.0007, 0.5256], ["Ga", 0.6673, 0.1675, 0.525], ["Ga", 0.8342, 0.5009, 0.5256], ["Ga", 1.0, 0.833, 0.5254], ["Ga", 0.0004, 0.3343, 0.5254], ["N", 0.0, 0.5, 0.5123], ["N", 0.1667, 0.8333, 0.5123], ["N", 0.0, 0.0, 0.5123], ["N", 0.1667, 0.3333, 0.5123], ["N", 0.3333, 0.6667, 0.5123], ["N", 0.3333, 0.1667, 0.5123], ["N", 0.5, 0.5, 0.5123], ["N", 0.6667, 0.8333, 0.5123], ["N", 0.5, 0.0, 0.5123], ["N", 0.6667, 0.3333, 0.5123], ["N", 0.8333, 0.6667, 0.5123], ["N", 0.8333, 0.1667, 0.5123], ["Ga", 0.0, 0.5, 0.4719], ["Ga", 0.1667, 0.8333, 0.4719], ["Ga", 0.0, 0.0, 0.4719], ["Ga", 0.1667, 0.3333, 0.4719], ["Ga", 0.3333, 0.6667, 0.4719], ["Ga", 0.3333, 0.1667, 0.4719], ["Ga", 0.5, 0.5, 0.4719], ["Ga", 0.6667, 0.8333, 0.4719], ["Ga", 0.5, 0.0, 0.4719], ["Ga", 0.6667, 0.3333, 0.4719], ["Ga", 0.8333, 0.6667, 0.4719], ["Ga", 0.8333, 0.1667, 0.4719], ["N", 0.1667, 0.6667, 0.4587], ["N", 0.3333, 1.0, 0.4587], ["N", 0.1667, 0.1667, 0.4587], ["N", 0.3333, 0.5, 0.4587], ["N", 0.5, 0.8333, 0.4587], ["N", 0.5, 0.3333, 0.4587], ["N", 0.6667, 0.6667, 0.4587], ["N", 0.8333, 1.0, 0.4587], ["N", 0.6667, 0.1667, 0.4587], ["N", 0.8333, 0.5, 0.4587], ["N", 0.0, 0.8333, 0.4587], ["N", 1.0, 0.3333, 0.4587], ["Ga", 0.1667, 0.6667, 0.4183], ["Ga", 0.3333, 1.0, 0.4183], ["Ga", 0.1667, 0.1667, 0.4183], ["Ga", 0.3333, 0.5, 0.4183], ["Ga", 0.5, 0.8333, 0.4183], ["Ga", 0.5, 0.3333, 0.4183], ["Ga", 0.6667, 0.6667, 0.4183], ["Ga", 0.8333, 1.0, 0.4183], ["Ga", 0.6667, 0.1667, 0.4183], ["Ga", 0.8333, 0.5, 0.4183], ["Ga", 0.0, 0.8333, 0.4183], ["Ga", 1.0, 0.3333, 0.4183], ["N", 0.0, 0.5, 0.4051], ["N", 0.1667, 0.8333, 0.4051], ["N", 0.0, 0.0, 0.4051], ["N", 0.1667, 0.3333, 0.4051], ["N", 0.3333, 0.6667, 0.4051], ["N", 0.3333, 0.1667, 0.4051], ["N", 0.5, 0.5, 0.4051], ["N", 0.6667, 0.8333, 0.4051], ["N", 0.5, 0.0, 0.4051], ["N", 0.6667, 0.3333, 0.4051], ["N", 0.8333, 0.6667, 0.4051], ["N", 0.8333, 0.1667, 0.4051], ["Ga", 0.0, 0.5, 0.3647], ["Ga", 0.1667, 0.8333, 0.3647], ["Ga", 0.0, 0.0, 0.3647], ["Ga", 0.1667, 0.3333, 0.3647], ["Ga", 0.3333, 0.6667, 0.3647], ["Ga", 0.3333, 0.1667, 0.3647], ["Ga", 0.5, 0.5, 0.3647], ["Ga", 0.6667, 0.8333, 0.3647], ["Ga", 0.5, 0.0, 0.3647], ["Ga", 0.6667, 0.3333, 0.3647], ["Ga", 0.8333, 0.6667, 0.3647], ["Ga", 0.8333, 0.1667, 0.3647], ["N", 0.1667, 0.6667, 0.3515], ["N", 0.3333, 1.0, 0.3515], ["N", 0.1667, 0.1667, 0.3515], ["N", 0.3333, 0.5, 0.3515], ["N", 0.5, 0.8333, 0.3515], ["N", 0.5, 0.3333, 0.3515], ["N", 0.6667, 0.6667, 0.3515], ["N", 0.8333, 1.0, 0.3515], ["N", 0.6667, 0.1667, 0.3515], ["N", 0.8333, 0.5, 0.3515], ["N", 0.0, 0.8333, 0.3515], ["N", 1.0, 0.3333, 0.3515], ["H", 0.3333, 1.0, 0.3304], ["H", 0.1667, 0.1667, 0.3304], ["H", 0.3333, 0.5, 0.3304], ["H", 0.5, 0.8333, 0.3304], ["H", 0.6667, 0.6667, 0.3304], ["H", 0.6667, 0.1667, 0.3304], ["H", 0.8333, 0.5, 0.3304], ["H", 0.0, 0.8333, 0.3304], ["H", 1.0, 0.3333, 0.3304], ["Ga", 0.9998, 0.499, 0.9963], ["Ga", 0.1646, 0.8353, 0.002], ["Ga", 0.9965, 0.9963, 0.0038], ["Ga", 0.1642, 0.3315, 0.9991], ["Ga", 0.3318, 0.6647, 0.9983], ["Ga", 0.3326, 0.1696, 0.0024], ["Ga", 0.4991, 0.5014, 0.9997], ["Ga", 0.6666, 0.8311, 0.9993], ["Ga", 0.4927, 0.9939, 0.0018], ["Ga", 0.6643, 0.3336, 0.9998], ["Ga", 0.8337, 0.6657, 0.9991], ["Ga", 0.8306, 0.1649, 0.0002], ["N", 0.1656, 0.6663, 0.0122], ["N", 0.3301, 0.0017, 0.0146], ["N", 0.1633, 0.166, 0.0141], ["N", 0.3312, 0.4985, 0.0125], ["N", 0.4989, 0.8285, 0.0131], ["N", 0.5019, 0.3373, 0.0141], ["N", 0.6675, 0.6653, 0.0129], ["N", 0.8288, 0.998, 0.0139], ["N", 0.6627, 0.1651, 0.0128], ["N", 0.8333, 0.4991, 0.012], ["N", 0.9961, 0.8289, 0.0147], ["N", 0.9977, 0.3332, 0.0126], ["Ga", 0.1663, 0.6655, 0.0528], ["Ga", 0.333, 0.0003, 0.0544], ["Ga", 0.1666, 0.1676, 0.0541], ["Ga", 0.3332, 0.4999, 0.053], ["Ga", 0.4998, 0.8317, 0.0533], ["Ga", 0.5014, 0.3348, 0.0539], ["Ga", 0.6672, 0.6664, 0.0532], ["Ga", 0.8317, 0.9996, 0.0539], ["Ga", 0.6665, 0.167, 0.0533], ["Ga", 0.8341, 0.5001, 0.0526], ["Ga", 0.9991, 0.8318, 0.0544], ["Ga", 0.9999, 0.334, 0.0528], ["N", 0.0, 0.5, 0.0668], ["N", 0.1667, 0.8333, 0.0668], ["N", 0.0, 0.0, 0.0668], ["N", 0.1667, 0.3333, 0.0668], ["N", 0.3333, 0.6667, 0.0668], ["N", 0.3333, 0.1667, 0.0668], ["N", 0.5, 0.5, 0.0668], ["N", 0.6667, 0.8333, 0.0668], ["N", 0.5, 0.0, 0.0668], ["N", 0.6667, 0.3333, 0.0668], ["N", 0.8333, 0.6667, 0.0668], ["N", 0.8333, 0.1667, 0.0668], ["Ga", 0.0, 0.5, 0.1072], ["Ga", 0.1667, 0.8333, 0.1072], ["Ga", 0.0, 0.0, 0.1072], ["Ga", 0.1667, 0.3333, 0.1072], ["Ga", 0.3333, 0.6667, 0.1072], ["Ga", 0.3333, 0.1667, 0.1072], ["Ga", 0.5, 0.5, 0.1072], ["Ga", 0.6667, 0.8333, 0.1072], ["Ga", 0.5, 0.0, 0.1072], ["Ga", 0.6667, 0.3333, 0.1072], ["Ga", 0.8333, 0.6667, 0.1072], ["Ga", 0.8333, 0.1667, 0.1072], ["N", 0.1667, 0.6667, 0.1204], ["N", 0.3333, 1.0, 0.1204], ["N", 0.1667, 0.1667, 0.1204], ["N", 0.3333, 0.5, 0.1204], ["N", 0.5, 0.8333, 0.1204], ["N", 0.5, 0.3333, 0.1204], ["N", 0.6667, 0.6667, 0.1204], ["N", 0.8333, 1.0, 0.1204], ["N", 0.6667, 0.1667, 0.1204], ["N", 0.8333, 0.5, 0.1204], ["N", 0.0, 0.8333, 0.1204], ["N", 1.0, 0.3333, 0.1204], ["Ga", 0.1667, 0.6667, 0.1608], ["Ga", 0.3333, 1.0, 0.1608], ["Ga", 0.1667, 0.1667, 0.1608], ["Ga", 0.3333, 0.5, 0.1608], ["Ga", 0.5, 0.8333, 0.1608], ["Ga", 0.5, 0.3333, 0.1608], ["Ga", 0.6667, 0.6667, 0.1608], ["Ga", 0.8333, 1.0, 0.1608], ["Ga", 0.6667, 0.1667, 0.1608], ["Ga", 0.8333, 0.5, 0.1608], ["Ga", 0.0, 0.8333, 0.1608], ["Ga", 1.0, 0.3333, 0.1608], ["N", 0.0, 0.5, 0.174], ["N", 0.1667, 0.8333, 0.174], ["N", 0.0, 0.0, 0.174], ["N", 0.1667, 0.3333, 0.174], ["N", 0.3333, 0.6667, 0.174], ["N", 0.3333, 0.1667, 0.174], ["N", 0.5, 0.5, 0.174], ["N", 0.6667, 0.8333, 0.174], ["N", 0.5, 0.0, 0.174], ["N", 0.6667, 0.3333, 0.174], ["N", 0.8333, 0.6667, 0.174], ["N", 0.8333, 0.1667, 0.174], ["Ga", 0.0, 0.5, 0.2144], ["Ga", 0.1667, 0.8333, 0.2144], ["Ga", 0.0, 0.0, 0.2144], ["Ga", 0.1667, 0.3333, 0.2144], ["Ga", 0.3333, 0.6667, 0.2144], ["Ga", 0.3333, 0.1667, 0.2144], ["Ga", 0.5, 0.5, 0.2144], ["Ga", 0.6667, 0.8333, 0.2144], ["Ga", 0.5, 0.0, 0.2144], ["Ga", 0.6667, 0.3333, 0.2144], ["Ga", 0.8333, 0.6667, 0.2144], ["Ga", 0.8333, 0.1667, 0.2144], ["N", 0.1667, 0.6667, 0.2276], ["N", 0.3333, 1.0, 0.2276], ["N", 0.1667, 0.1667, 0.2276], ["N", 0.3333, 0.5, 0.2276], ["N", 0.5, 0.8333, 0.2276], ["N", 0.5, 0.3333, 0.2276], ["N", 0.6667, 0.6667, 0.2276], ["N", 0.8333, 1.0, 0.2276], ["N", 0.6667, 0.1667, 0.2276], ["N", 0.8333, 0.5, 0.2276], ["N", 0.0, 0.8333, 0.2276], ["N", 1.0, 0.3333, 0.2276], ["H", 0.3333, 1.0, 0.2487], ["H", 0.1667, 0.1667, 0.2487], ["H", 0.3333, 0.5, 0.2487], ["H", 0.5, 0.8333, 0.2487], ["H", 0.6667, 0.6667, 0.2487], ["H", 0.6667, 0.1667, 0.2487], ["H", 0.8333, 0.5, 0.2487], ["H", 0.0, 0.8333, 0.2487], ["H", 1.0, 0.3333, 0.2487], ["O", 0.8481, 0.3579, 0.6622], ["Tb", 0.8401, 0.4783, 0.93], ["O", 0.4563, 0.9683, 0.7112], ["Tb", 0.32, 0.4654, 0.6414], ["O", 0.9962, 0.6635, 0.6604], ["Nb", 0.8466, 0.5064, 0.6442], ["O", 0.0534, 0.3215, 0.9101], ["O", 0.5225, 0.5983, 0.7938], ["O", 0.4929, 0.9547, 0.9084], ["O", 0.9217, 0.2822, 0.8502], ["O", 0.8568, 0.0632, 0.8942], ["O", 0.0334, 0.9837, 0.6162], ["Tb", 0.5257, 0.5095, 0.7009], ["O", 0.4686, 0.4734, 0.8492], ["O", 0.4243, 0.3275, 0.7998], ["O", 0.9283, 0.5129, 0.8841], ["Tb", 0.3016, 0.8168, 0.9374], ["Tb", 0.216, 0.7025, 0.6488], ["O", 0.2244, 0.4101, 0.8695], ["O", 0.5134, 0.4975, 0.6179], ["O", 0.9915, 0.4986, 0.959], ["O", 0.5313, 0.2761, 0.8702], ["O", 0.9843, 0.9761, 0.9659], ["O", 0.2594, 0.3491, 0.7061], ["O", 0.4995, 0.7378, 0.8435], ["O", 0.8528, 0.6835, 0.6188], ["O", 0.095, 0.1351, 0.8622], ["O", 0.6519, 0.8812, 0.6721], ["Nb", 0.1005, 0.6678, 0.8786], ["O", 0.1989, 0.6321, 0.8483], ["O", 0.6694, 0.8573, 0.6157], ["O", 0.2274, 0.4725, 0.7571], ["O", 0.1488, 0.8096, 0.6165], ["O", 0.4633, 0.9717, 0.9649], ["Nb", 0.4902, 0.8166, 0.6974], ["O", 0.9219, 0.1518, 0.6673], ["O", 0.0726, 0.0116, 0.9167], ["O", 0.6897, 0.3896, 0.8242], ["O", 0.5061, 0.0311, 0.6133], ["O", 0.7151, 0.7029, 0.7161], ["Nb", 0.511, 0.3151, 0.6393], ["Tb", 0.9861, 0.1436, 0.9399], ["O", 0.3688, 0.2055, 0.6156], ["O", 0.0318, 0.0552, 0.719], ["O", 0.5096, 0.5139, 0.9606], ["O", 0.9833, 0.4927, 0.618], ["Tb", 0.9748, 0.9125, 0.8761], ["O", 0.8359, 0.7844, 0.9138], ["Tb", 0.6107, 0.7248, 0.7524], ["Tb", 0.8276, 0.9246, 0.6996], ["Tb", 0.647, 0.0204, 0.6389], ["O", 0.4574, 0.169, 0.9209], ["O", 0.6726, 0.8049, 0.9615], ["Tb", 0.21, 0.5154, 0.713], ["O", 0.7814, 0.8852, 0.8507], ["O", 0.4826, 0.4754, 0.7469], ["O", 0.0788, 0.762, 0.9145], ["Nb", 0.6687, 0.7755, 0.8208], ["O", 0.3186, 0.6569, 0.9602], ["O", 0.7398, 0.6549, 0.8204], ["O", 0.8492, 0.6806, 0.9597], ["O", 0.4298, 0.8957, 0.6618], ["Nb", 0.0013, 0.2277, 0.876], ["O", 0.2918, 0.0371, 0.8738], ["O", 0.6461, 0.4965, 0.9212], ["O", 0.815, 0.1413, 0.9623], ["O", 0.1563, 0.8592, 0.9639], ["O", 0.4748, 0.6232, 0.6701], ["Nb", 0.4746, 0.3315, 0.9388], ["O", 0.7132, 0.872, 0.7888], ["Nb", 0.0325, 0.8572, 0.6409], ["O", 0.6826, 0.5009, 0.6616], ["O", 0.126, 0.3144, 0.6183], ["Nb", 0.9769, 0.299, 0.6449], ["Nb", 0.2125, 0.1843, 0.7245], ["O", 0.3508, 0.3532, 0.9145], ["Tb", 0.2538, 0.4883, 0.9293], ["O", 0.1375, 0.4592, 0.6647], ["Nb", 0.5747, 0.4603, 0.8198], ["Tb", 0.6256, 0.9006, 0.8803], ["Tb", 0.6725, 0.7083, 0.6433], ["Nb", 0.6593, 0.6775, 0.9344], ["O", 0.4091, 0.3495, 0.6651], ["O", 0.1526, 0.3228, 0.9613], ["O", 0.8368, 0.1883, 0.6162], ["Tb", 0.7538, 0.3224, 0.8616], ["O", 0.4343, 0.6524, 0.7213], ["O", 0.6523, 0.3271, 0.9608], ["O", 0.0542, 0.7831, 0.8597], ["O", 0.8842, 0.8404, 0.6636], ["O", 0.2645, 0.4638, 0.8112], ["O", 0.3317, 0.1254, 0.7096], ["Nb", 0.0101, 0.8537, 0.9404], ["Tb", 0.6343, 0.1303, 0.9413], ["O", 0.3537, 0.2229, 0.9661], ["O", 0.3213, 0.641, 0.6182], ["Nb", 0.3454, 0.4238, 0.7749], ["O", 0.642, 0.9005, 0.7244], ["O", 0.2371, 0.6561, 0.9036], ["Tb", 0.3268, 0.2716, 0.8722], ["O", 0.6838, 0.3717, 0.6165], ["O", 0.198, 0.9374, 0.6656], ["O", 0.5974, 0.0706, 0.8602], ["O", 0.5246, 0.1787, 0.6638], ["Nb", 0.382, 0.023, 0.6826], ["O", 0.5535, 0.707, 0.9089], ["Nb", 0.4699, 0.0931, 0.8839], ["O", 0.234, 0.227, 0.7617], ["O", 0.7345, 0.2713, 0.9065], ["O", 0.2732, 0.7092, 0.6939], ["Nb", 0.3162, 0.5539, 0.8436]]}, "structure_after_r2scan": {"lattice_angstrom": [[9.567, 5.524, 0.0], [-9.567, 5.524, 0.0], [0.0, 0.0, 48.448]], "sites_fractional": [["Ga", 0.0017, 0.5019, 0.5797], ["Ga", 0.1673, 0.8315, 0.5787], ["Ga", 0.0041, 0.0, 0.579], ["Ga", 0.161, 0.3303, 0.5796], ["Ga", 0.3348, 0.6652, 0.5808], ["Ga", 0.3364, 0.1685, 0.578], ["Ga", 0.5042, 0.5, 0.5794], ["Ga", 0.6674, 0.8387, 0.5787], ["Ga", 0.4993, 0.0027, 0.5781], ["Ga", 0.6712, 0.3354, 0.5778], ["Ga", 0.8375, 0.6699, 0.5797], ["Ga", 0.8348, 0.171, 0.5779], ["N", 0.1691, 0.6655, 0.5662], ["N", 0.3301, 1.0, 0.5655], ["N", 0.1683, 0.1684, 0.5663], ["N", 0.3336, 0.4964, 0.5672], ["N", 0.498, 0.8324, 0.5658], ["N", 0.5041, 0.3352, 0.5653], ["N", 0.6696, 0.6698, 0.5668], ["N", 0.8386, 0.0041, 0.5662], ["N", 0.6695, 0.1701, 0.5647], ["N", 0.837, 0.5043, 0.5659], ["N", 0.0013, 0.8334, 0.5654], ["N", 0.0013, 0.3369, 0.5654], ["Ga", 0.1672, 0.6663, 0.526], ["Ga", 0.3326, 0.9997, 0.5254], ["Ga", 0.1668, 0.1671, 0.5257], ["Ga", 0.3332, 0.4996, 0.5263], ["Ga", 0.4991, 0.8327, 0.5258], ["Ga", 0.5008, 0.3339, 0.5253], ["Ga", 0.6673, 0.6671, 0.526], ["Ga", 0.8343, 0.0006, 0.5257], ["Ga", 0.667, 0.1672, 0.525], ["Ga", 0.8343, 0.501, 0.5257], ["Ga", 0.0001, 0.8331, 0.5255], ["Ga", 0.0004, 0.3343, 0.5254], ["N", 0.0, 0.5, 0.5123], ["N", 0.1667, 0.8333, 0.5123], ["N", 0.0, 0.0, 0.5123], ["N", 0.1667, 0.3333, 0.5123], ["N", 0.3333, 0.6667, 0.5123], ["N", 0.3333, 0.1667, 0.5123], ["N", 0.5, 0.5, 0.5123], ["N", 0.6667, 0.8333, 0.5123], ["N", 0.5, 0.0, 0.5123], ["N", 0.6667, 0.3333, 0.5123], ["N", 0.8333, 0.6667, 0.5123], ["N", 0.8333, 0.1667, 0.5123], ["Ga", 0.0, 0.5, 0.4719], ["Ga", 0.1667, 0.8333, 0.4719], ["Ga", 0.0, 0.0, 0.4719], ["Ga", 0.1667, 0.3333, 0.4719], ["Ga", 0.3333, 0.6667, 0.4719], ["Ga", 0.3333, 0.1667, 0.4719], ["Ga", 0.5, 0.5, 0.4719], ["Ga", 0.6667, 0.8333, 0.4719], ["Ga", 0.5, 0.0, 0.4719], ["Ga", 0.6667, 0.3333, 0.4719], ["Ga", 0.8333, 0.6667, 0.4719], ["Ga", 0.8333, 0.1667, 0.4719], ["N", 0.1667, 0.6667, 0.4587], ["N", 0.3333, 1.0, 0.4587], ["N", 0.1667, 0.1667, 0.4587], ["N", 0.3333, 0.5, 0.4587], ["N", 0.5, 0.8333, 0.4587], ["N", 0.5, 0.3333, 0.4587], ["N", 0.6667, 0.6667, 0.4587], ["N", 0.8333, 1.0, 0.4587], ["N", 0.6667, 0.1667, 0.4587], ["N", 0.8333, 0.5, 0.4587], ["N", 0.0, 0.8333, 0.4587], ["N", 1.0, 0.3333, 0.4587], ["Ga", 0.1667, 0.6667, 0.4183], ["Ga", 0.3333, 1.0, 0.4183], ["Ga", 0.1667, 0.1667, 0.4183], ["Ga", 0.3333, 0.5, 0.4183], ["Ga", 0.5, 0.8333, 0.4183], ["Ga", 0.5, 0.3333, 0.4183], ["Ga", 0.6667, 0.6667, 0.4183], ["Ga", 0.8333, 1.0, 0.4183], ["Ga", 0.6667, 0.1667, 0.4183], ["Ga", 0.8333, 0.5, 0.4183], ["Ga", 0.0, 0.8333, 0.4183], ["Ga", 1.0, 0.3333, 0.4183], ["N", 0.0, 0.5, 0.4051], ["N", 0.1667, 0.8333, 0.4051], ["N", 0.0, 0.0, 0.4051], ["N", 0.1667, 0.3333, 0.4051], ["N", 0.3333, 0.6667, 0.4051], ["N", 0.3333, 0.1667, 0.4051], ["N", 0.5, 0.5, 0.4051], ["N", 0.6667, 0.8333, 0.4051], ["N", 0.5, 0.0, 0.4051], ["N", 0.6667, 0.3333, 0.4051], ["N", 0.8333, 0.6667, 0.4051], ["N", 0.8333, 0.1667, 0.4051], ["Ga", 0.0, 0.5, 0.3647], ["Ga", 0.1667, 0.8333, 0.3647], ["Ga", 0.0, 0.0, 0.3647], ["Ga", 0.1667, 0.3333, 0.3647], ["Ga", 0.3333, 0.6667, 0.3647], ["Ga", 0.3333, 0.1667, 0.3647], ["Ga", 0.5, 0.5, 0.3647], ["Ga", 0.6667, 0.8333, 0.3647], ["Ga", 0.5, 0.0, 0.3647], ["Ga", 0.6667, 0.3333, 0.3647], ["Ga", 0.8333, 0.6667, 0.3647], ["Ga", 0.8333, 0.1667, 0.3647], ["N", 0.1667, 0.6667, 0.3515], ["N", 0.3333, 1.0, 0.3515], ["N", 0.1667, 0.1667, 0.3515], ["N", 0.3333, 0.5, 0.3515], ["N", 0.5, 0.8333, 0.3515], ["N", 0.5, 0.3333, 0.3515], ["N", 0.6667, 0.6667, 0.3515], ["N", 0.8333, 1.0, 0.3515], ["N", 0.6667, 0.1667, 0.3515], ["N", 0.8333, 0.5, 0.3515], ["N", 0.0, 0.8333, 0.3515], ["N", 1.0, 0.3333, 0.3515], ["H", 0.3333, 1.0, 0.3304], ["H", 0.1667, 0.1667, 0.3304], ["H", 0.3333, 0.5, 0.3304], ["H", 0.5, 0.8333, 0.3304], ["H", 0.6667, 0.6667, 0.3304], ["H", 0.6667, 0.1667, 0.3304], ["H", 0.8333, 0.5, 0.3304], ["H", 0.0, 0.8333, 0.3304], ["H", 1.0, 0.3333, 0.3304], ["Ga", 0.9972, 0.4963, 0.9961], ["Ga", 0.1654, 0.8334, 0.0018], ["Ga", 0.9972, 0.9948, 0.0036], ["Ga", 0.1645, 0.3303, 0.999], ["Ga", 0.3312, 0.6637, 0.9985], ["Ga", 0.3335, 0.1679, 0.0019], ["Ga", 0.5001, 0.5014, 0.0006], ["Ga", 0.6665, 0.8305, 0.9998], ["Ga", 0.4952, 0.9949, 0.0013], ["Ga", 0.6657, 0.3336, 0.9994], ["Ga", 0.8331, 0.6645, 0.9995], ["Ga", 0.8333, 0.1636, 0.0002], ["N", 0.1641, 0.6637, 0.0121], ["N", 0.3315, 0.0002, 0.0142], ["N", 0.1651, 0.1653, 0.0138], ["N", 0.3314, 0.4979, 0.0125], ["N", 0.4987, 0.8287, 0.013], ["N", 0.5023, 0.3359, 0.0139], ["N", 0.6681, 0.6652, 0.0134], ["N", 0.83, 0.997, 0.0141], ["N", 0.6654, 0.1656, 0.0125], ["N", 0.8329, 0.4983, 0.0121], ["N", 0.9974, 0.8276, 0.0146], ["N", 0.9986, 0.3325, 0.0124], ["Ga", 0.1658, 0.6651, 0.0527], ["Ga", 0.3331, 0.0001, 0.0542], ["Ga", 0.1668, 0.1675, 0.0539], ["Ga", 0.3329, 0.4998, 0.0531], ["Ga", 0.4997, 0.832, 0.0533], ["Ga", 0.5013, 0.3344, 0.0538], ["Ga", 0.6674, 0.6666, 0.0535], ["Ga", 0.8321, 0.9996, 0.054], ["Ga", 0.6668, 0.1671, 0.0532], ["Ga", 0.834, 0.4999, 0.0527], ["Ga", 0.9993, 0.8317, 0.0543], ["Ga", 0.0001, 0.334, 0.0527], ["N", 0.0, 0.5, 0.0668], ["N", 0.1667, 0.8333, 0.0668], ["N", 0.0, 0.0, 0.0668], ["N", 0.1667, 0.3333, 0.0668], ["N", 0.3333, 0.6667, 0.0668], ["N", 0.3333, 0.1667, 0.0668], ["N", 0.5, 0.5, 0.0668], ["N", 0.6667, 0.8333, 0.0668], ["N", 0.5, 0.0, 0.0668], ["N", 0.6667, 0.3333, 0.0668], ["N", 0.8333, 0.6667, 0.0668], ["N", 0.8333, 0.1667, 0.0668], ["Ga", 0.0, 0.5, 0.1072], ["Ga", 0.1667, 0.8333, 0.1072], ["Ga", 0.0, 0.0, 0.1072], ["Ga", 0.1667, 0.3333, 0.1072], ["Ga", 0.3333, 0.6667, 0.1072], ["Ga", 0.3333, 0.1667, 0.1072], ["Ga", 0.5, 0.5, 0.1072], ["Ga", 0.6667, 0.8333, 0.1072], ["Ga", 0.5, 0.0, 0.1072], ["Ga", 0.6667, 0.3333, 0.1072], ["Ga", 0.8333, 0.6667, 0.1072], ["Ga", 0.8333, 0.1667, 0.1072], ["N", 0.1667, 0.6667, 0.1204], ["N", 0.3333, 1.0, 0.1204], ["N", 0.1667, 0.1667, 0.1204], ["N", 0.3333, 0.5, 0.1204], ["N", 0.5, 0.8333, 0.1204], ["N", 0.5, 0.3333, 0.1204], ["N", 0.6667, 0.6667, 0.1204], ["N", 0.8333, 1.0, 0.1204], ["N", 0.6667, 0.1667, 0.1204], ["N", 0.8333, 0.5, 0.1204], ["N", 0.0, 0.8333, 0.1204], ["N", 1.0, 0.3333, 0.1204], ["Ga", 0.1667, 0.6667, 0.1608], ["Ga", 0.3333, 1.0, 0.1608], ["Ga", 0.1667, 0.1667, 0.1608], ["Ga", 0.3333, 0.5, 0.1608], ["Ga", 0.5, 0.8333, 0.1608], ["Ga", 0.5, 0.3333, 0.1608], ["Ga", 0.6667, 0.6667, 0.1608], ["Ga", 0.8333, 1.0, 0.1608], ["Ga", 0.6667, 0.1667, 0.1608], ["Ga", 0.8333, 0.5, 0.1608], ["Ga", 0.0, 0.8333, 0.1608], ["Ga", 1.0, 0.3333, 0.1608], ["N", 0.0, 0.5, 0.174], ["N", 0.1667, 0.8333, 0.174], ["N", 0.0, 0.0, 0.174], ["N", 0.1667, 0.3333, 0.174], ["N", 0.3333, 0.6667, 0.174], ["N", 0.3333, 0.1667, 0.174], ["N", 0.5, 0.5, 0.174], ["N", 0.6667, 0.8333, 0.174], ["N", 0.5, 0.0, 0.174], ["N", 0.6667, 0.3333, 0.174], ["N", 0.8333, 0.6667, 0.174], ["N", 0.8333, 0.1667, 0.174], ["Ga", 0.0, 0.5, 0.2144], ["Ga", 0.1667, 0.8333, 0.2144], ["Ga", 0.0, 0.0, 0.2144], ["Ga", 0.1667, 0.3333, 0.2144], ["Ga", 0.3333, 0.6667, 0.2144], ["Ga", 0.3333, 0.1667, 0.2144], ["Ga", 0.5, 0.5, 0.2144], ["Ga", 0.6667, 0.8333, 0.2144], ["Ga", 0.5, 0.0, 0.2144], ["Ga", 0.6667, 0.3333, 0.2144], ["Ga", 0.8333, 0.6667, 0.2144], ["Ga", 0.8333, 0.1667, 0.2144], ["N", 0.1667, 0.6667, 0.2276], ["N", 0.3333, 1.0, 0.2276], ["N", 0.1667, 0.1667, 0.2276], ["N", 0.3333, 0.5, 0.2276], ["N", 0.5, 0.8333, 0.2276], ["N", 0.5, 0.3333, 0.2276], ["N", 0.6667, 0.6667, 0.2276], ["N", 0.8333, 1.0, 0.2276], ["N", 0.6667, 0.1667, 0.2276], ["N", 0.8333, 0.5, 0.2276], ["N", 0.0, 0.8333, 0.2276], ["N", 1.0, 0.3333, 0.2276], ["H", 0.3333, 1.0, 0.2487], ["H", 0.1667, 0.1667, 0.2487], ["H", 0.3333, 0.5, 0.2487], ["H", 0.5, 0.8333, 0.2487], ["H", 0.6667, 0.6667, 0.2487], ["H", 0.6667, 0.1667, 0.2487], ["H", 0.8333, 0.5, 0.2487], ["H", 0.0, 0.8333, 0.2487], ["H", 1.0, 0.3333, 0.2487], ["O", 0.8456, 0.3555, 0.6618], ["Tb", 0.8514, 0.4907, 0.9264], ["O", 0.4601, 0.9635, 0.711], ["Tb", 0.3207, 0.4606, 0.6418], ["O", 0.9945, 0.6604, 0.6606], ["Nb", 0.8455, 0.505, 0.644], ["O", 0.0529, 0.3159, 0.9097], ["O", 0.5083, 0.5984, 0.7951], ["O", 0.5109, 0.9628, 0.9081], ["O", 0.9569, 0.2659, 0.8465], ["O", 0.8769, 0.0571, 0.892], ["O", 0.0334, 0.9821, 0.6165], ["Tb", 0.5281, 0.5044, 0.7022], ["O", 0.4684, 0.46, 0.8495], ["O", 0.4475, 0.3181, 0.8005], ["O", 0.9359, 0.4966, 0.88], ["Tb", 0.3158, 0.8233, 0.9371], ["Tb", 0.2148, 0.6972, 0.6495], ["O", 0.2358, 0.3996, 0.8718], ["O", 0.515, 0.4975, 0.6181], ["O", 0.9768, 0.4834, 0.9588], ["O", 0.5644, 0.2892, 0.8592], ["O", 0.9867, 0.9698, 0.9661], ["O", 0.2681, 0.3471, 0.7073], ["O", 0.5076, 0.7243, 0.8443], ["O", 0.8526, 0.6811, 0.6188], ["O", 0.1225, 0.1235, 0.8649], ["O", 0.6539, 0.8754, 0.6729], ["Nb", 0.1134, 0.651, 0.8751], ["O", 0.2083, 0.6081, 0.8478], ["O", 0.6715, 0.8574, 0.6162], ["O", 0.2418, 0.4642, 0.7589], ["O", 0.1483, 0.8059, 0.6165], ["O", 0.4767, 0.983, 0.9639], ["Nb", 0.4903, 0.8076, 0.6979], ["O", 0.9173, 0.1498, 0.6665], ["O", 0.0852, 0.9971, 0.9172], ["O", 0.726, 0.3574, 0.8158], ["O", 0.5094, 0.0318, 0.614], ["O", 0.7181, 0.6985, 0.7166], ["Nb", 0.5109, 0.309, 0.6392], ["Tb", 0.9914, 0.1346, 0.939], ["O", 0.366, 0.2044, 0.6158], ["O", 0.0324, 0.0573, 0.7208], ["O", 0.5128, 0.5119, 0.9617], ["O", 0.9851, 0.4919, 0.6182], ["Tb", 0.9805, 0.8983, 0.8765], ["O", 0.8292, 0.7941, 0.9147], ["Tb", 0.6145, 0.7194, 0.7538], ["Tb", 0.8287, 0.9177, 0.7013], ["Tb", 0.6522, 0.0204, 0.6401], ["O", 0.4732, 0.2025, 0.9138], ["O", 0.6696, 0.804, 0.9623], ["Tb", 0.2104, 0.5081, 0.7153], ["O", 0.7814, 0.841, 0.8523], ["O", 0.4982, 0.4754, 0.7486], ["O", 0.036, 0.722, 0.9151], ["Nb", 0.6659, 0.7308, 0.8215], ["O", 0.3192, 0.6591, 0.9604], ["O", 0.7269, 0.5996, 0.8238], ["O", 0.8447, 0.6749, 0.9601], ["O", 0.4295, 0.8879, 0.662], ["Nb", 0.0314, 0.224, 0.8751], ["O", 0.3399, 0.0459, 0.8714], ["O", 0.6518, 0.5022, 0.9212], ["O", 0.823, 0.1376, 0.9621], ["O", 0.16, 0.849, 0.9632], ["O", 0.4738, 0.62, 0.6711], ["Nb", 0.4808, 0.336, 0.9398], ["O", 0.7401, 0.8416, 0.7918], ["Nb", 0.0341, 0.8554, 0.641], ["O", 0.6839, 0.4987, 0.6616], ["O", 0.1254, 0.3134, 0.6181], ["Nb", 0.9765, 0.2991, 0.6445], ["Nb", 0.2162, 0.1789, 0.7252], ["O", 0.3564, 0.3613, 0.9165], ["Tb", 0.2539, 0.4855, 0.929], ["O", 0.1366, 0.4547, 0.6651], ["Nb", 0.5917, 0.4, 0.8249], ["Tb", 0.6421, 0.8849, 0.8791], ["Tb", 0.6734, 0.7061, 0.6441], ["Nb", 0.6583, 0.6786, 0.9349], ["O", 0.4128, 0.3458, 0.6653], ["O", 0.1546, 0.3181, 0.9613], ["O", 0.8363, 0.1894, 0.6159], ["Tb", 0.789, 0.3067, 0.8552], ["O", 0.4361, 0.6436, 0.7219], ["O", 0.6551, 0.3279, 0.96], ["O", 0.0869, 0.7875, 0.8607], ["O", 0.8876, 0.8387, 0.6641], ["O", 0.2578, 0.4196, 0.8128], ["O", 0.3286, 0.114, 0.7094], ["Nb", 0.0092, 0.8403, 0.9408], ["Tb", 0.6521, 0.141, 0.9412], ["O", 0.3589, 0.2067, 0.9649], ["O", 0.3219, 0.6374, 0.6184], ["Nb", 0.3585, 0.4156, 0.7767], ["O", 0.6402, 0.8925, 0.7254], ["O", 0.2382, 0.66, 0.904], ["Tb", 0.3529, 0.2656, 0.876], ["O", 0.6837, 0.3703, 0.6163], ["O", 0.199, 0.93, 0.6655], ["O", 0.628, 0.0645, 0.8582], ["O", 0.5256, 0.1737, 0.6638], ["Nb", 0.384, 0.0167, 0.6827], ["O", 0.5429, 0.6992, 0.9104], ["Nb", 0.5151, 0.1014, 0.8826], ["O", 0.2495, 0.2188, 0.7622], ["O", 0.7203, 0.2547, 0.901], ["O", 0.2758, 0.7031, 0.6951], ["Nb", 0.3339, 0.5278, 0.8428]]}, "definitions": "The barrier for holes is the channel's valence edge less the insulator's, and that for electrons is the insulator's conduction edge less the channel's. By our own rule, the glass's valence edge passes over one filled level for every 20 anions, which in oxides usually puts it 0.2 to 0.7 eV under the highest, and with nitrogen can put it further. Its conduction edge passes over up to as many empty levels that are spread over fewer than ten atoms.", "run_times": ["r²SCAN and HSE06 on the channel's crystal in our DFT code (4 atoms): 11 s on 16 vCPUs (Intel Xeon).", "melt, quench and vibrations of the glass with PET-MAD, 6 runs (96 atoms): 1,509 to 1,720 s each on 4 vCPUs (AMD EPYC).", "r²SCAN relaxation of the glass in our DFT code, 6 runs (96 atoms): 305 to 923 s each on 16 vCPUs (Intel Xeon).", "levels of the glass in our DFT code, once with HSE06 and twice with dielectric-dependent PBE0, 6 runs (96 atoms): 294 to 570 s each on 16 vCPUs (Intel Xeon).", "melt and quench of the insulator on the channel with PET-MAD, 10 runs (279 atoms): 774 to 1,708 s each on 16 vCPUs (AMD EPYC).", "r²SCAN relaxation of the stack in our DFT code, 10 runs (369 atoms): 522 to 1,020 s each on 16 vCPUs (Intel Xeon)."]}